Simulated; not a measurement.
{"formula": "Li2MnV(PO4)2", "space_group": "P2_1/m", "property": "band gap", "method": {"name": "HSE06, without phonons or spin–orbit coupling", "program": "dft", "known_error": "In our tests on 44 magnetic insulators of 3d metals, HSE06 missed the measured gap, mostly an edge of absorption, by 0.7 eV on average, and was usually too wide."}, "notes": ["Excitations within a partly filled d shell can absorb light far below this gap.", "Coordinates of k are in the reciprocal axes of the conventional cell.", "The remaining notes are on the crystal's structure and ground state.", "r²SCAN+U can choose the wrong magnetic order, or give one to a crystal that really has none."], "values": {"band_gap_eV": 3.8, "gap_type": "indirect", "valence_top_at": "zone-boundary point k = (0.5, 0.5, −0.5)", "conduction_bottom_at": "Γ", "least_direct_gap_eV": 3.92, "least_direct_gap_at": "Γ", "sizes_of_the_largest_moments_within_atomic_spheres_μB": {"Mn": 4.25, "V": 2.28}}, "structure": {"cell": {"a": 4.714, "b": 6.06, "c": 10.395, "beta": 90.08}, "sites": [["Li", "2a", 0, 0, 0], ["Li", "2d", 0.5, 0, 0.5], ["Mn", "2e", 0.0262, 0.25, 0.723], ["V", "2e", 0.4774, 0.25, 0.2235], ["P", "2e", 0.5895, 0.25, 0.9118], ["P", "2e", 0.9095, 0.25, 0.4074], ["O", "2e", 0.2326, 0.25, 0.4034], ["O", "2e", 0.2666, 0.25, 0.9067], ["O", "2e", 0.7123, 0.25, 0.0494], ["O", "2e", 0.7896, 0.25, 0.5451], ["O", "4f", 0.2269, 0.548, 0.6622], ["O", "4f", 0.2765, 0.5474, 0.1578]], "relaxed_in": "r²SCAN+U (U = 1.7 eV on Mn and 1 eV on V)", "starting_structure": "a calculated one from the Materials Project"}, "ground_state": {"method": "r²SCAN+U", "program": "dft", "energy_above_hull_meV_per_atom": 7, "band_gap_eV": 2.86, "magnetic_order": "antiferromagnetic"}, "run_times": {"this_property": ["HSE06 single point with band energies (28 atoms, 30 k-points, bands at 7 k-points, spin-polarised): 2.0 min on 16 vCPUs (Intel Xeon)."]}}